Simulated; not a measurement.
{"formula": "Na2HgI4", "space_group": "Fd-3m", "property": "relaxed structure and formation energy", "method": {"name": "r²SCAN+rVV10", "program": "dft"}, "notes": ["A learned potential took the relaxation's first steps, and DFT finished it. No distortion of lower symmetry was looked for, except any that an order of spins or orbitals brings, so the crystal may be unstable against one.", "The values with spin–orbit coupling rest on a further run, with no atom moved. All the others leave it out.", "The hull is built from a list of measured and predicted phases of these elements, in the same method. Most of those were relaxed by a learned potential and then loosely by DFT, which in a few left the potential's cell as it was.", "The formation energy is relative to bcc Na, solid Hg and solid I₂.", "The gap of a halide in r²SCAN+rVV10 is typically 25 to 35% too narrow, by our tests.", "With spin–orbit coupling a gap in r²SCAN+rVV10 is usually too narrow, so it needn't be nearer the real one than the gap without."], "structure": {"origin_choice": 2, "cell": {"a": 12.772}, "sites": [["Na", "16c", 0, 0, 0], ["Hg", "8b", 0.375, 0.375, 0.375], ["I", "32e", 0.2472, 0.2472, 0.2472]], "relaxed_in": "r²SCAN+rVV10", "before_relaxation": {"source": "a calculated one from the Alexandria database", "space_group": "Fd-3m", "origin_choice": 2, "cell": {"a": 13.039}, "sites": [["Na", "16c", 0, 0, 0], ["Hg", "8b", 0.375, 0.375, 0.375], ["I", "32e", 0.2476, 0.2476, 0.2476]]}}, "values": {"formation_energy_eV_per_atom": -0.952, "energy_above_hull_meV_per_atom": 31, "cohesive_energy_eV_per_atom": 2.21, "band_gap_eV": 1.67, "gap_is_direct": true, "least_direct_gap_eV": 1.67, "density_g_per_cm3": 4.81, "volume_Å3_per_atom": 37.2, "magnetic_order": "none", "formation_energy_with_spin_orbit_eV_per_atom": -0.943, "band_gap_with_spin_orbit_eV": 1.38, "least_direct_gap_with_spin_orbit_eV": 1.38, "dimensions_of_bonding": 3, "is_polar": false, "nearest_neighbours_Å": {"Hg–I": 2.83, "Na–I": 3.16}, "neighbours": {"Na": "6 I at 3.16 Å [NaI₆ octahedron]", "Hg": "4 I at 2.83 Å [HgI₄ tetrahedron]", "I": "1 Hg at 2.83 Å and 3 Na at 3.16 Å"}, "lowest_mixture_of_other_formulas": [{"formula": "NaI", "space_group": "Fm-3m", "share_of_atoms": 0.571, "formation_energy_eV_per_atom": -1.472, "structure_is_from": "the Materials Project"}, {"formula": "HgI2", "space_group": "Cmc2_1", "share_of_atoms": 0.429, "formation_energy_eV_per_atom": -0.332, "structure_is_from": "the Materials Project"}], "energy_above_that_mixture_meV_per_atom": 31}, "notes_on_the_results": {"notes": ["Through its 6 I, Na shares edges with 6 Na, and corners with 6 Hg. Through its 4 I, Hg shares corners with 12 Na.", "Another structure of this formula, one built by analogy with a form of Cs₂HgI₄, in space group P2_1, lies 8 meV per atom above the crystal.", "No moments survive from a start with parallel spins.", "The band gap is direct, at Γ."], "on_the_method": {"known_error": "On compounds with a large volume per atom in our tests, it missed measured formation enthalpies by 0.06 eV per atom and volumes by 1.7% on average. Its competing phases and elements may have used any of our builds. Put on one zero, their energies agreed within 0.13 meV per atom in nine of ten, but about one magnetic run in fifty ended in another state."}}, "run_times": {"relaxation_and_ground_state": ["The learned potential PET-MAD, first guess at the structure, which DFT may not use (14 atoms): 10 s on 4 vCPUs (AMD EPYC).", "r²SCAN+rVV10 single point, 2 runs (14 atoms, 16 k-points): 9 s and 14 s (spin-polarised) on 4 vCPUs (Intel Xeon).", "r²SCAN+rVV10 relaxation (14 atoms, 16 k-points, 5 steps): 17 s on 4 vCPUs (Intel Xeon).", "r²SCAN+rVV10 relaxation (14 atoms, 4×4×4 k-mesh, 2 steps): 10 s on 16 vCPUs (Intel Xeon).", "r²SCAN+rVV10 single point with band energies (14 atoms, 16 k-points, bands at 22 k-points): 10 s on 16 vCPUs (Intel Xeon).", "r²SCAN+rVV10 single point with band energies (14 atoms, 16 k-points, bands at 2 k-points): 10 s on 4 vCPUs (Intel Xeon).", "r²SCAN+rVV10+SOC single point with band energies, 2 runs (14 atoms, 16 k-points): 11 s (with a search for the band edges over many further k-points) and 18 s (bands at 7 k-points) on 16 vCPUs (Intel Xeon).", "Together these used 17 vCPU-minutes."]}}